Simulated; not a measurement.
{"formula": "HfS2", "space_group": "P6_3/mmc", "property": "point defect", "of": {"defect": "F on S's site"}, "method": {"name": "HSE06 supercell at one k-point, with the atoms held where r²SCAN+rVV10 left them after a search in PBEsol, and corrected for its size", "program": "VASP 6.6.1, with our DFT code for the band gap and the permittivities, and pydefect 0.10.1 for the correction", "known_error": "Twenty donors' levels were 0.13 eV from measured ones on average, but the eight deeper than 0.1 eV were 0.3 off and the worst 1.2."}, "notes": ["Charges from +1 to −1 were calculated, in a supercell of 54 atoms whose images lie 10.9 Å apart. There, at one mean-value k-point, away from Γ, VASP relaxed nine defect structures with PBEsol, and then, with r²SCAN+rVV10, the best at each charge that the defect held. A relaxation stops, often at its first step in the second functional, once it is predicted to gain under 4 meV more in the first or 8 meV in the second, and that gain is counted. One that runs out of steps may have up to 50 meV left. The size correction (after Kumagai and Oba) uses a static permittivity of 4 to 32 by axis.", "Only the nearest neighbours are listed, so longer bonds may be left out.", "A shallow level's depth isn't the hybrid's own, since the model takes its mass and permittivity from the study in r²SCAN.", "The remaining notes are on the crystal's structure and ground state.", "The gap in r²SCAN+rVV10 is typically 20 to 30% too narrow, by our tests."], "caution": "Some of these results are doubtful; see the notes after them.", "structure": {"cell": {"a": 3.63, "c": 12.9}, "sites": [["Hf", "2a", 0, 0, 0], ["S", "4f", "1/3", "2/3", 0.1114]], "relaxed_in": "r²SCAN+rVV10", "starting_structure": "a calculated one from the Alexandria database"}, "values": {"host_band_gap_eV": 1.88, "stable_charges": [1, 0], "transition_levels": [{"charges": "+1/0", "above_valence_band_eV": 1.85, "below_conduction_band_eV": 0.03, "kind": "shallow donor"}]}, "ground_state": {"method": "r²SCAN+rVV10", "program": "our DFT code", "energy_above_hull_meV_per_atom": 26, "magnetic_order": "none"}, "notes_on_the_results": {"notes": ["VASP then ran HSE06 on two of the defect's structures and on the perfect cell, with the atoms held. Those are the states that were stable in r²SCAN or might become so, and the hybrid hasn't tested any other charge. The valence-band top is the perfect cell's highest level, moved by r²SCAN's step from its k-point to the true top, and the gap of 1.9 eV is HSE06's by our DFT code. These values leave out spin–orbit coupling, which narrows the ground state's gap by 0.03 eV.", "As the Fermi level rises through the gap, the defect's charge goes from +1 to 0. (+1/0) is shallow: no deeper state of its electron was found, and a hydrogen-like model with a calculated band mass of 0.52 free-electron masses binds it by roughly 0.026 eV. No negative state was found to be stable in the gap.", "Counting from the valence-band top, the study from r²SCAN+rVV10's energies, in the same gap, has (+1/0) shallow, about 0.026 eV from the conduction-band bottom by a hydrogen-like model.", "At a charge of +1, it has 3 Hf at 2.28 to 2.35 Å, where S had 3 Hf at 2.54 Å, and lies 0.7 Å off the site.", "At a charge of −1 the extra electrons spread widely from each of the search's usual starting structures that settled in PBEsol, whose conduction band lies too low. So three distorted starting structures were relaxed again at a k-point where that band lies 0.37 eV higher. None gave a settled structure with those electrons localised in the gap. A DX centre isn't ruled out.", "The remaining notes are on the crystal's structure and ground state.", "The crystal lies 26 meV per atom above another structure of this formula, in space group P-3m1."]}, "run_times": {"this_property": ["Our DFT code, r²SCAN single point, 2 runs (6 atoms): 3 s (98 k-points) and 3 s (300 k-points) on 4 vCPUs (AMD EPYC).", "Our DFT code, r²SCAN single point with band energies, 3 runs (6 atoms): from 4 s (98 k-points, bands at 35 k-points) to 8 s (192 k-points, bands at 4 k-points) on 4 vCPUs (AMD EPYC), summing to 17 s.", "Our DFT code, HSE06 single point with band energies (6 atoms, 192 k-points, bands at 1 k-point): 39 s on 16 vCPUs (AMD EPYC).", "Our DFT code, r²SCAN DFPT Γ-point phonons, permittivity and Born charges with their ground state (6 atoms, 192 k-points, 576-point k-mesh for the density and further k-points of its own for the field's response): 39 s on 16 vCPUs (AMD EPYC).", "pydefect, finite-size charge corrections, 13 runs: 2 to 3 s each on 4 vCPUs, summing to 28 s.", "Its runs, timed or not, include those on the perfect crystal, and the semilocal search for the defect's structures."]}}